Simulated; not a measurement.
{"formula": "C20H22Br2N2O2", "space_group": "P-1", "property": "band gap under pressure", "method": {"name": "r²SCAN+rVV10, from cells of slightly less and more volume with the shape and atoms relaxed, at 0 K", "program": "dft", "known_error": "In our tests of r²SCAN on nine mostly stiff crystals without moments, the gap's dE/d ln V was on average 1.0 eV from the measured one and its dE/dP 7 meV per GPa, though a soft crystal's error per GPa can be many times that."}, "notes": ["Its molecules, chains or layers are only weakly bound to one another, so the modulus, and any slope per GPa, is rough.", "The remaining notes are on the crystal's structure and ground state.", "In a crystal of molecules, the gap in r²SCAN+rVV10 was typically 35 to 45% narrower than by G₀W₀ in our tests."], "caution": "Some of these results are doubtful; see the notes after them.", "structure": {"cell": {"a": 7.362, "b": 8.013, "c": 9.119, "alpha": 109.45, "beta": 106.61, "gamma": 99.13}, "sites": [["C", "2i", 0.0676, 0.0251, 0.4562], ["C", "2i", 0.0949, 0.1778, 0.8401], ["C", "2i", 0.1089, 0.869, 0.7477], ["C", "2i", 0.1958, 0.2102, 1.0018], ["C", "2i", 0.2156, 0.8937, 0.9109], ["C", "2i", 0.2587, 0.0686, 0.0433], ["C", "2i", 0.2785, 0.7482, 0.9447], ["C", "2i", 0.3616, 0.0925, 0.2083], ["C", "2i", 0.3796, 0.7761, 0.1065], ["C", "2i", 0.4196, 0.9481, 0.238], ["H", "2i", 0.0394, 0.2786, 0.7993], ["H", "2i", 0.0688, 0.7384, 0.6423], ["H", "2i", 0.1553, 0.1694, 0.5218], ["H", "2i", 0.165, 0.9356, 0.4476], ["H", "2i", 0.2243, 0.3445, 0.0993], ["H", "2i", 0.2487, 0.6178, 0.8423], ["H", "2i", 0.3185, 0.4808, 0.589], ["H", "2i", 0.3965, 0.2253, 0.3098], ["H", "2i", 0.4314, 0.6671, 0.1344], ["H", "2i", 0.4996, 0.9669, 0.365], ["H", "2i", 0.5003, 0.4147, 0.6448], ["O", "2i", 0.3776, 0.4244, 0.6637], ["N", "2i", 0.051, 0.0065, 0.7157], ["Br", "2i", 0.2005, 0.5918, 0.387]], "relaxed_in": "r²SCAN+rVV10", "starting_structure": "a measured one from the Crystallography Open Database"}, "values": {"gap_slope_with_pressure_meV_per_GPa": 66.1, "gap_slope_with_log_volume_eV": -0.88, "least_direct_gap_slope_with_log_volume_eV": -0.94, "hydrostatic_bulk_modulus_GPa": 13.3}, "ground_state": {"method": "r²SCAN+rVV10", "program": "dft", "energy_above_hull_meV_per_atom": 168, "band_gap_eV": 2.42, "magnetic_order": "none"}, "notes_on_the_results": {"notes": ["With 2% less and more volume (steps of 0.02 in ln V), and the shape and atoms relaxed, the pressure changes by +0.28 and −0.25 GPa, which is a bulk modulus of 13.3 GPa. Each 1% of volume changes a by 0.57%, b by 0.33% and c by 0.14%, and the angles too.", "The r²SCAN+rVV10 gap changes by +17 meV when squeezed and by −18 meV when stretched, so dE/d ln V is −0.88 eV and dE/dP is 66.1 meV per GPa.", "The least direct gap changes by +18 meV when squeezed and by −20 meV when stretched, so its dE/d ln V is −0.94 eV and its dE/dP is 70.8 meV per GPa.", "A slope of under 1 eV in the volume is within the method's error, so even its sign is unsure."]}, "run_times": {"this_property": ["r²SCAN+rVV10 relaxation in a fixed cell, 11 runs (48 atoms, 100 k-points): from 29 s (1 step) to 2.0 min (9 steps) on 16 vCPUs (Intel Xeon), summing to 12 min.", "r²SCAN+rVV10 single point with band energies, 3 runs (48 atoms, bands at 55 k-points): from 14 s (3×3×3 k-mesh) to 20 s (36 k-points) on 16 vCPUs (Intel Xeon), summing to 48 s.", "Together these used 3.5 vCPU-hours."]}}